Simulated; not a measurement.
{"formula": "Li2UCl5", "space_group": "Pmmn", "property": "refractive index and optical absorption", "method": {"name": "r²SCAN+U by independent particles, moved to HSE06's gap, without excitons, local fields, phonons or spin–orbit coupling", "program": "dft", "known_error": "We have no test on magnets, and in our tests on 54 other crystals with direct gaps over 1.2 eV, it missed the refractive index measured below the gap by 3% on average."}, "notes": ["In a magnet one shift for all transitions is crude, and those within an ion's own shell, which colour many such crystals, are missing. With uranium, spin–orbit coupling could lower the edge by anything from almost nothing to about 1.2 eV, and no value from this spectrum is corrected for that. If p, d or f levels of uranium form a band edge, spin–orbit coupling mixes them, which can brighten a weak or forbidden transition, though not one that parity forbids, and can shrink the spread between polarisations. r²SCAN+U misplaces the f levels of uranium, so the transitions from or to them are unreliable.", "Spin–orbit coupling, which is left out, splits a partly filled f shell, and may change the gap and this spectrum markedly.", "The onsets share the error of HSE06's gap. We have no test on such magnets, and in our tests on four magnetic dioxides of actinides HSE06 missed the measured gap by 0.3 eV on average.", "The remaining notes are on the crystal's structure and ground state.", "The ground state's moments on uranium are the spins alone, without the orbital moments that spin–orbit coupling brings. The real moments on uranium, and their order, may be quite different, or they may vanish.", "In our tests on UO₂, CeO₂ and CeF₃, the gap in r²SCAN+U was about 1 to 3 eV too narrow (against the measured gaps in Chen and Kaltsoyannis, J. Phys. Chem. C 126, 11426, 2022; Lukens et al., Chemical Science, 2023; and Itoh et al., Journal of Luminescence, 2009).", "With spin–orbit coupling a gap in r²SCAN+U is usually too narrow, so it needn't be nearer the real one than the gap without.", "r²SCAN+U can choose the wrong magnetic order, or give one to a crystal that really has none."], "structure": {"origin_choice": 2, "cell": {"a": 4.105, "b": 15.063, "c": 6.293}, "sites": [["Li", "4e", 0.25, 0.5849, 0.078], ["U", "2a", 0.25, 0.25, 0.3576], ["Cl", "2b", 0.25, 0.75, 0.9543], ["Cl", "4e", 0.25, 0.0785, 0.1244], ["Cl", "4e", 0.25, 0.6398, 0.447]], "relaxed_in": "r²SCAN+U (U = 1 eV on uranium)", "starting_structure": "a calculated one from the Alexandria database"}, "values": {"refractive_index_at_long_wavelengths": 1.78, "electronic_permittivity": 3.17, "refractive_index_at_589_nm": 1.82, "refractive_index_at_589_nm_by_polarisation": {"along a": 1.88, "along b": 1.81, "along c": 1.77}, "birefringence_at_long_wavelengths": 0.081, "birefringence_at_589_nm": 0.114, "abbe_number": 20, "onset_of_direct_absorption_at_1_per_μm_eV": 3.08, "onset_above_band_gap_eV": 0.02, "onset_of_direct_absorption_at_10_per_μm_eV": 3.26, "direct_absorption_at_589_nm_per_μm": 0, "efficiency_of_an_ideal_solar_cell_0.5_μm_thick_by_direct_absorption_percent": 3.2}, "ground_state": {"method": "r²SCAN+U", "program": "dft", "energy_above_hull_meV_per_atom": 54, "magnetic_order": "antiferromagnetic"}, "notes_on_the_results": {"notes": ["Every transition is moved up by 0.75 eV, which makes the least direct gap 3.06 eV, as in HSE06. That is also its band gap.", "The transition across r²SCAN+U's least direct gap is weak: its Kane energy 2|p|²/m is 0.07 eV, as a mean over polarisations (0.20 along a, 0.00 along b and 0.00 along c). That is summed over the 2 transitions within about 0.03 eV of the lowest. No transition at that point up to 3.0 eV higher has a mean Kane energy of 1 eV.", "Some polarisation reaches 1 per μm at 3.06 eV, and at 3.52 eV all of them do, a spread of 0.46 eV. By axis, it is first reached at 3.06 eV along a, 3.18 eV along b and 3.52 eV along c.", "Up to 10 eV, the mean ε₂, smoothed by 0.1 eV, has peaks of 0.90 at 3.4 eV, 0.45 at 4.9 eV and 4.7 at 9.6 eV.", "Sunlight (AM1.5G) offers 1.6 mA/cm² above the band gap of 3.06 eV, of which a film 500 nm thick on a mirror, with no reflection at its front, absorbs 1.3. With only the radiative loss of a perfect absorber with that gap, a film's efficiency would be 3.2%."]}, "run_times": {"this_property": ["HSE06 single point with band energies, 2 runs (32 atoms, 12 k-points, bands at 6 k-points, spin-polarised): 19 to 25 min each on 32 vCPUs (Intel Xeon).", "PBEsol+U single point, 2 runs (32 atoms, 4 k-points, spin-polarised): 32 s to 6.8 min each on 4 vCPUs (Intel Xeon).", "PBEsol+U search for the lowest filling of the orbitals (32 atoms, 4 k-points, spin-polarised, light settings): 5.2 min on 4 vCPUs (Intel Xeon).", "r²SCAN+U single point with independent-particle optics, 2 runs (32 atoms, 75 k-points, spin-polarised): 3.0 min (1 k-point for the optics, 103 empty bands) and 91 min (190 empty bands, k·p interpolation between the k-points) on 16 vCPUs (Intel Xeon).", "Together these used 50 vCPU-hours."]}}